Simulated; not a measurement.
{"formula": "Ba2GeTe2S2", "space_group": "P2_1/m", "property": "surface energy and band edges", "of": {"face": "(1 0 -1)", "termination": "Ba, with Te at 0.32 Å and 2 S at 0.67 Å beneath it as cut"}, "method": {"name": "r²SCAN+rVV10 on a slab, with HSE06 for the band edges that are marked so", "program": "dft", "known_error": "In our tests on ten faces, ionisation energies were on average 0.4 eV off in HSE06 and 0.8 in r²SCAN, and up to 1.1 and 1.7 too low (MgO), and seven faces' affinities 0.3 and 0.4 eV off on average, and up to 0.9 and 1.2; the surface energy is untested."}, "notes": ["The cut breaks 5.8 Ba–S (3.28 Å) and 2.9 Ba–Te (3.61 Å) bonds per nm², for the two new faces together.", "The slab is bare and stoichiometric. A learned potential (PET-OMat) chose its cut and starting positions, from which r²SCAN+rVV10 relaxed it, with its middle held. A reconstruction may have been missed.", "The remaining notes are on the crystal's structure and ground state.", "Without spin–orbit coupling, a narrow gap in r²SCAN+rVV10 of a compound of Sb, Te, Hg or Tl can be too wide as well as too narrow.", "With spin–orbit coupling a gap in r²SCAN+rVV10 is usually too narrow, so it needn't be nearer the real one than the gap without."], "values": {"surface_energy_J_per_m2": 0.33, "ionisation_energy_eV": 4.2, "electron_affinity_eV": 3.05, "ionisation_energy_hse06_eV": 4.43, "electron_affinity_hse06_eV": 2.82, "gap_at_face_eV": 1.15, "tensile_surface_stress_averaged_over_directions_N_per_m": 0.1, "outer_atoms_move_out_from_slab_middle_A": {"Ba": -0.26}}, "structure": {"cell": {"a": 7.319, "b": 7.034, "c": 9.111, "beta": 108.2}, "sites": [["Ba", "2e", 0.2117, 0.25, 0.0529], ["Ba", "2e", 0.2097, 0.25, 0.5521], ["Ge", "2e", 0.7841, 0.25, 0.1963], ["Te", "2e", 0.6121, 0.25, 0.4032], ["Te", "2e", 0.6139, 0.25, 0.9036], ["S", "4f", 0.0144, 0.504, 0.7519]], "relaxed_in": "r²SCAN+rVV10", "starting_structure": "a calculated one from the Open Quantum Materials Database", "slab": {"atoms": 42, "thickness_A": 19.5, "surface_cell": {"a": 7.03, "b": 9.74, "gamma": 90.0}}}, "ground_state": {"method": "r²SCAN+rVV10", "program": "dft", "energy_above_hull_meV_per_atom": 0, "magnetic_order": "none"}, "notes_on_the_results": {"notes": ["The values leave out spin–orbit coupling, which takes the crystal's gap from 1.15 to 1.05 eV, and can move both band edges."]}, "run_times": {"this_property": ["The learned potential PET-OMat, first guess at the structure, which DFT may not use (14 atoms): 14 s on 4 vCPUs (AMD EPYC).", "The learned potential PET-OMat, screening and relaxations of candidate slabs, 3 runs (at most 128 atoms): from 44 s (1 face) to 4.6 min (13 faces) on 16 vCPUs (AMD EPYC), summing to 6.4 min.", "r²SCAN+rVV10 relaxation in a fixed cell, 6 runs (cell with vacuum): from 25 s (28 atoms, 9 k-points, 5 steps) to 2.2 min (112 atoms, 3 k-points, 6 steps) on 16 vCPUs (AMD EPYC), summing to 5.9 min.", "r²SCAN+rVV10 single point, 7 runs (cell with vacuum): from 16 s (28 atoms, 9 k-points) to 78 s (112 atoms, 3 k-points) on 16 vCPUs (AMD EPYC), summing to 3.9 min.", "r²SCAN+rVV10 single point, 2 runs (28 atoms, 4 k-points, cell with vacuum): 27 to 35 s each on 4 vCPUs.", "r²SCAN+rVV10 single point, 3 runs (14 atoms): from 9 s (3×3×3 k-mesh) to 24 s (33 k-points) on 4 vCPUs (Intel Xeon), summing to 49 s.", "r²SCAN+rVV10 single point with band energies, 3 runs (cell with vacuum): from 42 s (42 atoms, 9 k-points, bands at 16 k-points) to 3.7 min (112 atoms, 3 k-points, bands at 10 k-points) on 16 vCPUs (AMD EPYC), summing to 5.1 min.", "r²SCAN+rVV10 single point with band energies, 2 runs (14 atoms, bands at 1 k-point): 13 s (3×3×3 k-mesh) and 16 s (36 k-points) on 4 vCPUs (AMD EPYC).", "HSE06 single point with band energies (14 atoms, 36 k-points, bands at 2 k-points): 25 s on 32 vCPUs (AMD EPYC).", "HSE06 single point, 3 runs (cell with vacuum): from 46 s (28 atoms, 4 k-points) to 3.5 min (70 atoms, 2 k-points) on 16 vCPUs (AMD EPYC), summing to 5.2 min.", "Together these used 7.5 vCPU-hours.", "These runs were for 3 cuts of its faces together."]}}